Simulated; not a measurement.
{"formula": "HfNiRhAu", "space_group": "Pmmm", "property": "plasma frequency and Fermi velocity", "method": {"name": "r²SCAN", "program": "The DFT code and BoltzTraP2 26.3.1", "known_error": "In our tests on 28 metals, its plasma frequencies missed the measured ones by 13% in the median and were mostly too high, most of all in the magnets Fe and FeSn, at 1.7 and 2.6 times the measured."}, "notes": ["BoltzTraP2 interpolated the bands from 546 irreducible k-points. The sums over the Fermi surface are at 300 K, without spin–orbit coupling. The plasma frequency is Drude's, unscreened. All electrons are taken to have one mean free path λ, which isn't calculated. Correlations that make electrons heavier are left out."], "values": {"plasma_frequency_eV": 2.5, "rms_fermi_velocity_1e5_m_per_s": 4.92, "resistivity_times_mean_free_path_1e-16_ohm_m2": 49.5, "lowest_plasma_frequency_eV": 2.31, "highest_plasma_frequency_eV": 2.7, "resistivity_times_mean_free_path_along_best_axis_1e-16_ohm_m2": 46.9, "resistivity_times_mean_free_path_along_worst_axis_1e-16_ohm_m2": 52.5}, "structure": {"cell": {"a": 3.726, "b": 3.911, "c": 4.14}, "sites": [["Hf", "1a", 0, 0, 0], ["Ni", "1d", 0.5, 0, 0.5], ["Rh", "1f", 0.5, 0.5, 0], ["Au", "1g", 0, 0.5, 0.5]], "relaxed_in": "r²SCAN", "starting_structure": "a calculated one from the Alexandria database"}, "ground_state": {"method": "r²SCAN", "program": "dft", "energy_above_hull_meV_per_atom": 0, "magnetic_order": "none"}, "notes_on_the_results": {"notes": ["The plasma frequency is 2.70 eV along c, 2.48 along b and 2.31 along a, with a root mean square of 2.50. On their own k-mesh, these sums have 0.15 states per eV and atom at the Fermi level.", "The resistivity times λ is 46.9 × 10⁻¹⁶ Ω m² along c, 49.3 along b and 52.5 along a, with a harmonic mean of 49.5."]}, "run_times": {"this_property": ["r²SCAN single point with band energies, 3 runs (4 atoms, 720 k-points): from 12 s (bands at 205 k-points) to 20 s (bands at 546 k-points) on 4 vCPUs (AMD EPYC), summing to 49 s.", "BoltzTraP2, band interpolation and Boltzmann transport, 2 runs (4 atoms, 3 bands): 7 s (205 irreducible k-points) and 8 s (546 irreducible k-points) on 4 vCPUs (AMD EPYC).", "Together these used 4.3 vCPU-minutes."]}}